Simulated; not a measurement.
{"formula": "C4H3KN2O4", "space_group": "C2/c", "property": "spin–orbit splittings at the band edges", "method": {"name": "r²SCAN with spin–orbit coupling", "program": "dft", "known_error": "In our tests on 11 semiconductors with no atom heavier than tellurium, r²SCAN's split-off energies were typically 5% under the measured ones (in Carrier and Wei, arXiv:cond-mat/0403409), while its gaps are usually too narrow, and its spin splittings have had only one test against measurement (Sakano et al., arXiv:1205.3005)."}, "notes": ["The bands, and so the gap, were made self-consistent with spin–orbit coupling, with no atom moved.", "The crystal has an inversion, which with time reversal keeps every level twofold, so no band's spins are split.", "Coordinates of k are in the reciprocal axes of the conventional cell.", "The remaining notes are on the crystal's structure and ground state.", "The gap in r²SCAN+rVV10 is typically 20 to 30% too narrow, by our tests."], "structure": {"cell": {"a": 8.48, "b": 13.359, "c": 11.119, "beta": 99.58}, "sites": [["K", "8f", 0.1378, 0.0931, 0.4389], ["C", "8f", 0.1326, 0.2795, 0.8717], ["C", "8f", 0.1698, 0.1747, 0.8637], ["C", "8f", 0.1891, 0.3494, 0.1964], ["C", "8f", 0.2175, 0.3648, 0.8424], ["O", "8f", 0.0912, 0.1084, 0.904], ["O", "8f", 0.1101, 0.2686, 0.5484], ["O", "8f", 0.1299, 0.4469, 0.872], ["O", "8f", 0.1593, 0.1211, 0.1985], ["N", "8f", 0.0008, 0.3174, 0.9154], ["N", "8f", -0.0062, 0.4146, 0.9156], ["H", "8f", 0.0843, 0.3057, 0.1567], ["H", "8f", 0.163, 0.4291, 0.1887], ["H", "8f", 0.2162, 0.3275, 0.2924]], "relaxed_in": "r²SCAN+rVV10", "starting_structure": "a measured one from the Crystallography Open Database"}, "values": {"r²SCAN_gap_without_the_coupling_eV": 3.23, "r²SCAN_gap_with_the_coupling_eV": 3.23, "valence_top_at": "Γ", "conduction_bottom_at": "zone-boundary point k = (0, 1, 0)", "valence_spin_splitting_meV": 0, "valence_spin_splitting_coefficient_α_eV_Å": 0, "conduction_spin_splitting_meV": 0, "conduction_spin_splitting_coefficient_α_eV_Å": 0}, "ground_state": {"method": "r²SCAN+rVV10", "program": "dft", "energy_above_hull_meV_per_atom": 446, "magnetic_order": "none"}, "notes_on_the_results": {"notes": ["Without the coupling, neither edge is a threefold level that lies clear of the other bands, so no split-off energy is given."]}, "run_times": {"this_property": ["r²SCAN single point, 2 runs (56 atoms): 5 s (18 k-points) and 18 s (75 k-points) on 16 vCPUs (AMD EPYC).", "r²SCAN single point with band energies, 2 runs (56 atoms, 18 k-points): 15 s (bands at 20 k-points) and 29 s (bands at 52 k-points) on 16 vCPUs (AMD EPYC).", "r²SCAN+SOC single point with band energies (56 atoms, 18 k-points, with a search for the band edges): 26 min on 16 vCPUs (AMD EPYC).", "Together these used 7.3 vCPU-hours."]}}